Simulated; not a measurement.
{"formula": "Hf4MnSb2", "space_group": "I4/mcm", "property": "Mössbauer parameters", "of": {"nucleus": "121Sb"}, "method": {"name": "r²SCAN", "program": "dft", "known_error": "In our tests its isomer shifts missed 16 measured ones by 0.5 mm/s on average, and its quadrupole couplings missed 83 measured ones of various elements, three of them Sb's, by 10% in the median."}, "notes": ["The parameters are for atoms at rest. Velocities are for the γ ray of 37.13 keV. The coupling is eQVzz, for the ground level's tabulated quadrupole moment Q of −543 mb (Stone, IAEA, INDC(NDS)-0833, 2021).", "The hyperfine field rests on the calculated magnetic order, leaves out its orbital and dipolar parts, and isn't given as a value. At Sb in Pd₂MnSb it was 15% too large (Phys. Rev. C 13, OSTI 7362589).", "The isomer shift is against InSb, from the density at the nucleus by a straight line that is fitted to the measured shifts of 16 sites. In our tests that line put InSb itself at +0.47 mm/s, and not at zero. How well it ranks similar crystals hasn't been tested.", "Spin–orbit coupling is left out, which can move the gradients at and beside Hf and Sb. In our tests it moved some heavy elements' by next to nothing, and Bi's in Bi₂Se₃ by over half.", "The gradients are those of the magnetic state, whose order, uneven filling of the orbitals or slight distortion can give a site a gradient or an asymmetry that the structure's symmetry forbids.", "The remaining notes are on the crystal's structure and ground state.", "r²SCAN can give a metal moments that are too large, or that the real one lacks, and can choose the wrong order."], "values": {"sites": {"Sb": {"isomer_shift_mm_per_s": 1.32, "quadrupole_coupling_mm_per_s": -4.89, "Vzz_1e21_V_per_m2": 11.1, "asymmetry": 0.23, "Vzz_axis": "along c", "contact_hyperfine_field_T": null}}}, "structure": {"cell": {"a": 10.852, "c": 5.266}, "sites": [["Hf", "16k", 0.0813, 0.1998, 0], ["Mn", "4a", 0, 0, 0.25], ["Sb", "8h", 0.145, 0.645, 0]], "relaxed_in": "r²SCAN", "starting_structure": "a calculated one, made by putting other elements into a structure from the Materials Project or the Crystallography Open Database and relaxing it with the learned potential PET-OMat"}, "ground_state": {"method": "r²SCAN", "program": "dft", "energy_above_hull_meV_per_atom": 13, "magnetic_order": "antiferromagnetic"}, "notes_on_the_results": {"notes": ["At Sb the calculation gives a contact hyperfine field of zero.", "By Löwdin's projections, Sb's valence shell holds 1.55 s and 3.77 p electrons, of which the p orbital along the axis of Vzz holds 1.23 electrons, and the two across it 1.27 each on average. These counts move charge from anions to cations, so they compare only between sites with like neighbours, and to about 0.03 electron. In our tests an imbalance of under 0.2 electron followed the gradient poorly. In a few test crystals an s electron was worth about −19 mm/s of shift, and a p electron +1."]}, "run_times": {"this_property": ["r²SCAN single point with electric field gradients, 2 runs (28 atoms, spin-polarised): 62 s (80 k-points) and 65 s (160 k-points) on 16 vCPUs (AMD EPYC).", "r²SCAN single point (28 atoms, 160 k-points, spin-polarised): 2.0 min on 16 vCPUs (AMD EPYC).", "Together these used 65 vCPU-minutes."]}}